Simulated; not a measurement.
{"formula": "SrSn2Se4", "space_group": "I222", "property": "orbital make-up of the electronic states", "method": {"name": "r²SCAN+rVV10, with Löwdin's projections of the states", "program": "our DFT code", "known_error": "In our tests on 61 crystals, our DFT code and VASP agreed within 0.05 eV on a centre and 1 point on a share nine times in ten, but another choice of orbitals often changes a share by 10 to 60% of itself, and typically moves a centre by 0.1 eV, or by 0.3 for an early metal's d and 0.7 for a metal's p."}, "notes": ["Our DFT code projects the states on free atoms' orbitals, made orthogonal by Löwdin's method, and our own script averages over energy, so counts and shares are approximate.", "A shell's centre is the mean energy of the middle 80% of its filled states, over all its element's atoms, and its marks are the means around their 10% and 90% points. Its count includes its share of the bonds, so a formally empty shell has one too.", "Energies are from the valence-band top, and states are counted down to −17 eV. A shell may have gaps between its marks, so its centre is a mean and needn't be a level. Weight in a distant band can pull a mark far out, and the centre too.", "The shares of the highest filled and the lowest empty state are means over any states that are degenerate with them. Those within 0.3 eV can differ, since a flatter band nearby can outweigh that state.", "The rest of the states lies in shells that aren't named, such as most elements' outer s, or in no orbital, as between the atoms. Most metals' empty p shells aren't projected on, so their neighbours' counts and shares take in part of that weight.", "The empty d shell of Sr is projected on for the shares, and not for the counts.", "The d shell of Sr is wide enough to take in part of the neighbours' states, so its weight in the filled states can be too high.", "These states are calculated without spin–orbit coupling, which would split Se 4p and Sn 5p.", "The remaining notes are on the crystal's structure and ground state.", "The gap in r²SCAN+rVV10 is typically 20 to 30% too narrow, by our tests."], "values": {"filled_shells": {"Sn 5s": {"electrons_per_atom": 1.6, "centre_eV": -6.73, "lower_mark_eV": -11.5, "upper_mark_eV": -1.2}, "Sn 5p": {"electrons_per_atom": 1.9, "centre_eV": null, "lower_mark_eV": null, "upper_mark_eV": -1.9}, "Se 4p": {"electrons_per_atom": 4.7, "centre_eV": -2.46, "lower_mark_eV": -5.2, "upper_mark_eV": -0.9}}, "shares_within_0.3_eV_of_the_valence_band_top_percent": {"Se 4p": 79, "Sn 5s": 14, "Sn 5p": 2, "Sr 4d": 2, "the rest": 3}, "shares_within_0.3_eV_of_the_conduction_band_bottom_percent": {"Sn 5p": 42, "Se 4p": 26, "Sn 5s": 13, "Sr 4d": 10, "the rest": 10}, "shares_of_the_highest_filled_state_percent": {"Se 4p": 84, "Sn 5s": 12, "Sn 5p": 1, "the rest": 2}, "shares_of_the_lowest_empty_state_percent": {"Sn 5p": 54, "Sr 4d": 15, "Se 4p": 15, "Sn 5s": 5, "the rest": 11}}, "structure": {"cell": {"a": 7.185, "b": 7.503, "c": 7.637}, "sites": [["Sr", "2a", 0, 0, 0], ["Sn", "2c", 0, 0, 0.5], ["Sn", "2d", 0, 0.5, 0], ["Se", "8k", 0.2069, 0.1957, 0.6905]], "relaxed_in": "r²SCAN+rVV10", "starting_structure": "a calculated one from the Alexandria database"}, "ground_state": {"method": "r²SCAN+rVV10", "program": "our DFT code", "energy_above_hull_meV_per_atom": 116, "magnetic_order": "none"}, "notes_on_the_results": {"notes": ["Part of Sn 5p lies far down, among the s bands, which pull its lower mark down to −12.8 eV, and can pull its centre too, which comes out at −4.90 eV, so neither is given as a value.", "The remaining notes are on the crystal's structure and ground state.", "The crystal's relaxation began in space group C2 with 7 atoms in the primitive cell, and ended within 0.03 Å of the higher symmetry of space group I222.", "Another structure of this formula, in space group Fdd2, lies 69 meV per atom below the crystal."]}, "run_times": {"this_property": ["Our DFT code, r²SCAN+rVV10 single point with density of states, 2 runs (7 atoms, 5×5×5 k-mesh, 11×11×11 k-mesh for the density of states): 43 to 52 s each on 16 vCPUs (AMD EPYC).", "Of these, the runs added for the analysis of the shells (methods run: r²SCAN+rVV10) used 14 vCPU-minutes.", "Of these, the runs added for the analysis of the band edges (methods run: r²SCAN+rVV10) used 11 vCPU-minutes.", "A calculation may also rest on runs that weren't added for it."]}}